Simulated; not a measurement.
{"film": "amorphous InGaZnO₄ (cooled at 270 K/ps)", "defect": "one H in an oxygen vacancy", "series": "Single H atoms in oxygen vacancies in amorphous InGaZnO₄ (cooled at 270 K/ps), from site to site", "method": "Plane-wave PAW DFT in our DFT code, at the one k-point (¼, ¼, ¼) and at the film's own fixed lattice. r²SCAN found the structures, with the middle of a smooth cutoff at 330 eV in the searches and then at 540 eV. HSE06, DD-PBE0 and HISS are single points at those structures, at 510 eV. DD-PBE0 has 1/ε∞ = 0.279 of exact exchange, by the film's calculated ε∞, and HISS is a double range-separated hybrid. An even number of electrons was relaxed without spin, and then tested for a lower magnetic state in r²SCAN, but in the hybrids only at saddles with a narrow gap. \"HSE06, relaxed\" is no single point, but has each structure converged again in HSE06. At each charge DFT relaxed starting structures about the site, and for a full shell that stayed there a learned potential proposed more. The lowest form at the site was taken, which needn't be the lowest in the cell. Where hops were searched, it then settled, step by step, into any lower minimum that it reaches with its electrons kept, either over less than 0.2 eV or, if that minimum is no hop away, by a way no higher than its lowest hop. Values are for the settled form unless they say otherwise. Only forms with the H on metal were searched, and a hydroxyl beside trapped electrons may lie lower. Further electrons count as the defect's if a metal within 4.2 Å of the H has a good share of them, so their trap may be a new bond beside it. Some starts at −1 moved metals or an O by 1 to 3 Å to make room for one, and how fast such a form arises is unknown. The learned potential followed up only the first round of those starts, and only where that gave a new or lower form. A formation energy has the Fermi level at the conduction edge, counts O from ½O₂ and H from ½H₂ at rest, and has Kumagai and Oba's correction for a charge's images. A level (q/q′) is the Fermi level at which those charges tie. Levels are counted from the same method's conduction edge in the perfect cell, with its atoms at rest, so a negative one is in the gap and a positive one in the band. That edge is at Γ, from a 2×2×2 mesh. Electrons that spread over more than a quarter of the atoms are the band's, and give no value. Atoms' shares and charges, lengths and harmonic wavenumbers are r²SCAN's. A free energy adds the ideal gas and three modes for each atom that comes or goes, and no other change in the film's vibrations or edges. To see whether the glass itself had relaxed, each full shell's form was undone, with any missing O put back in the best of up to 25 holes. A form one hop away wasn't, and may include such a gain. It's the end of one of the lowest few hops, and others may end lower. In, Ga and Zn count as bonded to O within 2.65, 2.35 and 2.5 Å, and to H within 2.45, 2.2 and 2.25. A bond to O is broken or made if it passes that by 0.15 Å on both sides. Coordinates are in Å from the O, the vacant site, the H or the middle of two H.", "film's_making": "The film is modelled by 8 cubic, periodic and stoichiometric cells of 168 atoms, with no surface and no hydrogen of their own. A learned potential cooled each from a melt, at 270 K/ps from 1,900 to 700 K, at no pressure. r²SCAN relaxed the cells to zero pressure, though a cube keeps a shear stress of about 1 GPa, and aged them: it put a vacancy (neutral, and +2) or a proton at each O, or a hydride beside each metal atom, relaxed, undid that and relaxed again, and kept any form that was over 0.04 eV lower with no O–O or metal–metal bond. A wider search can still find lower ones. A sputtered or ALD film isn't made so, and its structure may differ.", "known_errors": "At 34 sites r²SCAN's search was repeated with twice the effort and another seed. Of their 60 forms, 49 kept their energy within 0.05 eV. Seven came out lower, by up to 0.4 eV (about 30% of r²SCAN's gap), and four higher, by up to 0.75. Forms in five compositions were relaxed again in cells eight times as large, in r²SCAN at the lower cutoff and with no new search. Some bare vacancies then gave their electrons to the band, and fell by 0.4 to 1.5 eV (30% of r²SCAN's gap or more), so the small cell can hold forms that a film wouldn't. They were all three neutral ones whose filled level lay within 0.3 eV of the conduction edge, three of 13 from there to 0.7, and seven of nine at +1 within 0.6, but none of 13 deeper forms. With electrons kept at the defect, 39 levels moved by 0.05 eV (root mean square; 4% of that gap), and 81 formation energies by 0.06, but 20 others, in which more than five atoms move over 0.5 Å, by 0.18 (15%). At the same structures, 16 r²SCAN levels differed in VASP by 0.04 eV, and 40 formation energies by 0.07 (root mean squares; 3 and 5% of the gap). From each method's conduction edge, 29 levels lay on average 0.57 eV higher in r²SCAN than in the RPA with G₀W₀'s edge, and 0.40 higher in HSE06 (19 and 14% of G₀W₀'s gap). DD-PBE0's and HISS's differed from the RPA's by 2 and 5% of it (root mean squares), though their gaps are 17% wider. Those tests were made before starts that rearrange the film were added at −1. With about twice the starts, that form's energy then stayed within 0.05 eV at 11 of 16 sites, fell at two, by up to 0.7 eV (about half of r²SCAN's gap), and rose at three, by up to 0.5. In cells eight times as large, 20 forms with two electrons trapped beside one H were relaxed again too. Five of the nine whose filled level lay over r²SCAN's conduction edge or within 0.3 eV of it gave them to the band, but none of 11 deeper ones. With their electrons kept, their levels moved by 0.05 eV (root mean square; 3% of r²SCAN's gap). ", "lab_check": "We found no measured thermodynamic level or formation energy of this defect in an amorphous film, so those and their trends with composition are unchecked. In crystalline ZnO, r²SCAN makes H on an O site a shallow donor, as is observed. Five of hydrogen's harmonic wavenumbers in crystalline ZnO and In₂O₃ were 5.3% from measured ones in r²SCAN (root mean square, with the stretches' anharmonicity taken out), which just misses our bar of 5%. This defect's two were 8% low and 5% high. HSE06's gap of amorphous InGaZnO₄ is 21% under measured ones, and DD-PBE0's and HISS's are 8 to 9% over.", "cell": {"atoms": "In24 Ga24 Zn24 O96", "side_Å": 12.91, "film's_density_g/cm³": 5.75}, "site": "cell 5, site 112 (In2Ga2), an O that was chosen at random, apart from its cell's others", "that_O_in_the_perfect_film": {"its_metals_(and_how_many_O_each_has)": "Ga at 1.92 Å (4 O), Ga at 1.92 Å (4 O), In at 2.20 Å (6 O), In at 2.38 Å (5 O)", "Bader_charge_e": -1.34, "electron's_potential_energy_over_the_mean_at_O_eV": -0.25, "atoms_within_3.5_Å_xyz": "O 0.00 0.00 0.00; Ga 1.26 -1.36 0.49; Ga -0.01 1.16 -1.54; In -0.79 1.45 1.46; In -2.15 -0.75 -0.71; O -0.33 2.62 -0.44; O -1.34 0.20 -2.36; O -2.64 0.53 0.82; O 2.75 -0.27 0.50; O 1.17 -2.34 -1.05; O 0.37 -2.22 1.90; O -0.23 0.43 3.13; O -1.92 -2.73 -0.16; O 1.15 1.51 -2.82; In 2.71 1.50 1.56"}, "cell's_gap_eV": {"r²SCAN": 0.95, "HSE06": 2.08, "DD-PBE0": 3.06, "HISS": 2.93, "HSE06, relaxed": 2.19}, "calculated_static_permittivity_in_the_correction": 12.3, "charges": [{"charge": "+1", "starting_structures": "28", "hydrogen_is": "H on metal", "hydrogen": [{"nearest_O_Å": 2.543, "its_metals": "Ga at 1.60 Å (3 O)", "Bader_charge_e": -0.45}], "from_the_chosen_site_Å": 0.47, "film's_change": {"furthest_move": "In by 0.91 Å", "move_over_0.5_Å": "2 In, 2 Ga, 5 O and 1 Zn", "bonds_broken": "2 In–O, 2 Ga–O and 1 Zn–O", "bonds_made": "1 In–O, 1 Ga–O and 1 Zn–O"}, "atoms_within_3.5_Å_xyz": "H 0.00 0.00 0.00; Ga -0.34 0.96 -1.24; In -0.95 1.40 1.79; O -0.69 2.45 -0.11; O 2.26 -0.32 1.14; O 0.87 -2.39 -0.52; Ga 1.39 -1.90 1.14; O -1.76 -0.01 -1.95; O -2.56 0.21 1.29; In -2.74 -0.93 -0.38; O 0.68 1.49 -2.61; O 0.01 0.25 3.25; O 0.15 -2.52 2.37", "H's_wavenumbers_cm⁻¹": [1745, 755, 632], "formation_energy_eV": {"r²SCAN": 3.21, "HSE06": 3.25, "DD-PBE0": 3.67, "HISS": 3.76, "HSE06, relaxed": 3.3}, "of_which_the_images'_correction_in_r²SCAN_eV": 0.07, "to_add_for_a_free_energy_eV": {"note": "Those two gases can't be in equilibrium together. In H₂, water sets a far lower potential for O, which wasn't calculated."}}, {"charge": "0", "starting_structures": "9, of which 9 gave electrons to the conduction band", "no_form": "r²SCAN found none here, and the hybrids weren't tried."}, {"charge": "−1", "starting_structures": "72, of which 47 gave electrons to the conduction band, 4 went to another place or bonding and 2 trapped their charge elsewhere in the film", "hydrogen_is": "H on metal", "hydrogen": [{"nearest_O_Å": 2.638, "its_metals": "Ga at 1.58 Å (3 O)", "Bader_charge_e": -0.45}], "trapped_electrons": {"of_the_highest_filled_level": "In with 4 O has 23% (and gains 0.77 e), Zn with 4 O has 14% (and gains 0.29 e)", "closest_of_those_metals": "In–Zn at 2.72 Å, against 3.58 in the perfect film"}, "from_the_chosen_site_Å": 0.71, "film's_change": {"furthest_move": "O by 1.64 Å", "move_over_0.5_Å": "4 O, 1 In and 1 Ga", "bonds_broken": "1 In–O, 1 Ga–O and 1 Zn–O", "bonds_made": "3 Ga–O"}, "atoms_within_3.5_Å_xyz": "H 0.00 0.00 0.00; Ga -0.30 0.81 -1.33; O -1.63 -0.31 -2.05; O -0.58 2.54 -0.75; O 2.43 -0.98 0.78; O 0.15 -1.24 2.46; In -2.41 -1.29 -0.44; O 0.71 -2.64 -0.63; O -2.53 -0.19 1.27; Ga 1.12 -2.33 1.18; In -1.13 0.81 2.55; In 2.26 0.79 1.77; O 0.83 1.00 -2.71; O 2.29 1.99 -0.13; O 0.67 2.19 2.02; Ga 0.81 3.21 0.36; Zn 2.55 1.09 -1.93", "H's_wavenumbers_cm⁻¹": [1828, 712, 630], "trapped_electrons'_Kohn–Sham_level_eV": {"r²SCAN": -0.02, "HSE06": -0.55, "DD-PBE0": -1.39, "HISS": -0.96, "HSE06, relaxed": -0.71}, "formation_energy_eV": {"r²SCAN": 4.88, "HSE06": 4.62, "DD-PBE0": 4.31, "HISS": 4.87, "HSE06, relaxed": 4.53}, "of_which_the_images'_correction_in_r²SCAN_eV": 0.13, "to_add_for_a_free_energy_eV": {"note": "Those two gases can't be in equilibrium together. In H₂, water sets a far lower potential for O, which wasn't calculated."}}], "level_(+1/−1)_from_the_conduction_edge_eV": {"r²SCAN": 0.83, "HSE06": 0.69, "DD-PBE0": 0.32, "HISS": 0.55, "HSE06, relaxed": 0.62}, "stable_charge_at_the_conduction_edge,_before_any_hop": {"r²SCAN": "+1", "HSE06": "+1", "DD-PBE0": "+1", "HISS": "+1", "HSE06, relaxed": "+1"}, "those_methods_agree_on_it": true, "notes": ["At charge −1, in r²SCAN, the highest filled level lies over the conduction edge or within 0.3 eV of it, so in a larger cell the band may take its electrons.", "At charge −1, the film doesn't go back once the defect is undone, but in r²SCAN stays 0.10 eV over where it began."], "note_on_the_runs": "A run of rough relaxations has up to four, with the time of all and the steps of the longest.", "run_times": ["rough r²SCAN relaxations of a search, in our DFT code, 21 runs (168 atoms): 64 to 699 s each on 8 vCPUs (AMD EPYC, Intel Xeon).", "relaxations with a learned potential, and not DFT, 2 runs (168 atoms): 5 to 7 s each on one shared H100.", "rough r²SCAN relaxations of a search, in our DFT code, 32 runs (168 atoms): 159 to 1,785 s each on 4 vCPUs (AMD EPYC, Intel Xeon).", "r²SCAN relaxation and single point, in our DFT code, 5 runs (168 atoms): 218 to 825 s each on 8 vCPUs (AMD EPYC, Intel Xeon).", "single points in HSE06, DD-PBE0, HISS, with the search for lower states, in our DFT code, 2 runs (168 atoms): 44 to 49 s each on one H200.", "HSE06 relaxation and single point, in our DFT code, 2 runs (168 atoms): 20 to 24 s each on one H200.", "r²SCAN force constants by finite differences, in our DFT code, 3 runs (168 atoms): 186 to 843 s each on 8 vCPUs (AMD EPYC, Intel Xeon).", "single points in HSE06, DD-PBE0, HISS, with the search for lower states, in our DFT code (168 atoms): 49 s on one H100.", "HSE06 relaxation and single point, in our DFT code (168 atoms): 26 s on one H100.", "the molecule O₂ in each method, in our DFT code (2 atoms): 69 s on one H200.", "the molecule H₂ in each method, in our DFT code (2 atoms): 52 s on one H200.", "single points in r²SCAN, HSE06, DD-PBE0, HISS, with the search for lower states, in our DFT code (168 atoms): 119 s on one H200.", "single points in HSE06, with the search for lower states, in our DFT code (168 atoms): 36 s on one H200."]}